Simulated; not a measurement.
{"formula": "La4CoAu", "space_group": "C2/c", "property": "Mössbauer parameters", "of": {"nucleus": "197Au"}, "method": {"name": "r²SCAN", "program": "dft", "known_error": "Those of linear gold(I) were 11 to 38% too small, and those of square-planar gold(III) up to 1.9 mm/s off, most of all where the measured one is near zero."}, "notes": ["Spin–orbit coupling is left out, which can move the gradients at and beside Au. In our tests it moved some heavy elements' by next to nothing, and Bi's in Bi₂Se₃ by over half.", "Where the asymmetry is near 1, the signs and Vzz's axis say little.", "The line was fitted to shifts from −1.47 to +2.45 mm/s, so one outside that range may be further off.", "The remaining notes are on the crystal's structure and ground state.", "r²SCAN puts the magnetic metals Cr, Fe and Co too low in energy beside many of their compounds, so one that has been made can seem unstable, most of all where that element is among its competing phases."], "caution": "The crystal's structure or ground state is in some doubt; see the notes after the results.", "values": {"sites": {"Au": {"isomer_shift_mm_per_s": null, "quadrupole_splitting_mm_per_s": 0.52, "Vzz_1e21_V_per_m2": 4.39, "asymmetry": 0.84, "Vzz_axis": "along b"}}}, "structure": {"cell": {"a": 9.2, "b": 14.31, "c": 7.114, "beta": 127.24}, "sites": [["La", "8f", 0.1631, 0.2213, 0.1751], ["La", "8f", 0.2353, 0.0266, 0.7552], ["Co", "4e", 0, 0.0997, 0.25], ["Au", "4e", 0, 0.625, 0.25]], "relaxed_in": "r²SCAN", "starting_structure": "a calculated one from the Alexandria database"}, "ground_state": {"method": "r²SCAN", "program": "dft", "energy_above_hull_meV_per_atom": 75, "magnetic_order": "none"}, "notes_on_the_results": {"notes": ["The parameters are for atoms at rest. Velocities are for the γ ray of 77.3 keV. The splitting has the sign of eQVzz, for the ground level's tabulated quadrupole moment Q of +547 mb (Stone, IAEA, INDC(NDS)-0833, 2021).", "At Au the isomer shift comes out as +7.49 mm/s.", "By Löwdin's projections in the DFT code, Au's d orbitals hold 9.54 electrons, and dxy + dx²−y² − (dxz + dyz)/2 − dz² is −0.02, with z along the axis of Vzz. These counts move charge from anions to cations, so they compare only between sites with like neighbours, and to about 0.03 electron. A positive imbalance makes Vzz more positive, but uneven p orbitals, which aren't counted, often outweigh it.", "The isomer shift is against a source in Pt, from the density at the nucleus by a straight line that is fitted to the measured shifts of 12 sites. It misses those by nearly a fifth of their range, so the shift isn't given as a value.", "The remaining notes are on the crystal's structure and ground state.", "Started from a learned potential's guess instead, DFT relaxes the crystal into another form, with space group C2/c and 29.35 Å³ per atom, which is 16 meV per atom lower, and which the energy above the hull doesn't count."]}, "run_times": {"this_property": ["r²SCAN single point with electric field gradients (12 atoms, 540 k-points): 59 s on 16 vCPUs (Intel Xeon).", "r²SCAN single point with electric field gradients on a coarser k-mesh as a check (12 atoms, 245 k-points): 3.1 min on 4 vCPUs (Intel Xeon).", "r²SCAN single point (12 atoms, 245 k-points): 31 s on 16 vCPUs (AMD EPYC).", "Together these used 36 vCPU-minutes."]}}